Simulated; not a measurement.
{"formula": "Ca2MgAl", "space_group": "P4/mmm", "property": "plasma frequency and Fermi velocity", "method": {"name": "r²SCAN", "program": "The DFT code and BoltzTraP2 26.3.1", "known_error": "In our tests on 28 metals, its plasma frequencies missed the measured ones by 13% in the median and were mostly too high, most of all in the magnets Fe and FeSn, at 1.7 and 2.6 times the measured."}, "notes": ["BoltzTraP2 interpolated the bands from 2025 irreducible k-points. The sums over the Fermi surface are at 300 K, without spin–orbit coupling. The plasma frequency is Drude's, unscreened. All electrons are taken to have one mean free path λ, which isn't calculated. Correlations that make electrons heavier are left out."], "values": {"plasma_frequency_eV": 4.14, "rms_fermi_velocity_1e5_m_per_s": 5.81, "resistivity_times_mean_free_path_1e-16_ohm_m2": 18.4, "lowest_plasma_frequency_eV": 3.34, "highest_plasma_frequency_eV": 5.39, "resistivity_times_mean_free_path_along_best_axis_1e-16_ohm_m2": 12.7, "resistivity_times_mean_free_path_along_worst_axis_1e-16_ohm_m2": 23.9}, "structure": {"cell": {"a": 5.415, "c": 3.806}, "sites": [["Ca", "2e", 0, 0.5, 0.5], ["Mg", "1a", 0, 0, 0], ["Al", "1c", 0.5, 0.5, 0]], "relaxed_in": "r²SCAN", "starting_structure": "a calculated one from the Alexandria database"}, "ground_state": {"method": "r²SCAN", "program": "dft", "energy_above_hull_meV_per_atom": 49, "magnetic_order": "none"}, "notes_on_the_results": {"notes": ["The plasma frequency is 3.34 eV in the ab plane and 5.39 along c, with a root mean square of 4.14. On their own k-mesh, these sums have 0.54 states per eV and atom at the Fermi level.", "The resistivity times λ is 23.9 × 10⁻¹⁶ Ω m² in the ab plane and 12.7 along c, with a harmonic mean of 18.4.", "The remaining notes are on the crystal's structure and ground state.", "The crystal's relaxation began in space group Pmm2 with 4 atoms in the primitive cell, and ended within 0.03 Å of the higher symmetry of space group P4/mmm.", "Another structure of this formula, one built by analogy with a form of Ca₂MgIn, in space group Fm-3m, lies 13 meV per atom below the crystal."]}, "run_times": {"this_property": ["r²SCAN single point with band energies, 5 runs (4 atoms, 400 k-points): from 15 s (bands at 125 k-points) to 24 s (bands at 320 k-points) on 4 vCPUs (Intel Xeon), summing to 1.7 min.", "r²SCAN single point with band energies, 2 runs (4 atoms, 400 k-points): 5 s (bands at 765 k-points) and 14 s (bands at 2,025 k-points) on 16 vCPUs.", "BoltzTraP2, band interpolation and Boltzmann transport, 4 runs (4 atoms, 4 bands): from 5 s (125 irreducible k-points) to 21 s (2,025 irreducible k-points) on 4 vCPUs (AMD EPYC), summing to 38 s.", "Together these used 14 vCPU-minutes."]}}